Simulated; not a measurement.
{"formula": "LaSe", "space_group": "Fm-3m", "property": "vacancy", "of": {"defect": "La vacancy", "charge": 0}, "method": {"name": "r²SCAN+rVV10 supercell, relaxed in a fixed cell", "program": "dft", "known_error": "In 25 pure metals the vacancy's energy was 0.3 eV from the measured one on average and up to 1.1 eV off; no alloy or metallic compound was checked, and of magnetic compounds only two oxides, whose O vacancies were 0.3 and 0.9 eV too high."}, "notes": ["It is in a supercell of 54 atoms that repeats every 12.9 Å.", "Its cell was run without spin, so no moment was looked for.", "In the compound the chemical potential of La is at most its element's, and wherever it is lower, the vacancy costs less by as much."], "values": {"formation_energy_with_its_atom_put_in_its_element_eV": 2.23, "the_same_with_no_atom_moved_eV": 2.27, "element_as": "double hcp La (space group P6_3/mmc)", "change_of_net_moment_muB": null}, "structure": {"cell": {"a": 6.08}, "sites": [["La", "4a", 0, 0, 0], ["Se", "4b", 0.5, 0.5, 0.5]], "relaxed_in": "r²SCAN+rVV10", "starting_structure": "a measured one from the Crystallography Open Database"}, "ground_state": {"method": "r²SCAN+rVV10", "program": "dft", "energy_above_hull_meV_per_atom": 0, "magnetic_order": "none"}, "notes_on_the_results": {"notes": ["Relaxing moves the nearest atoms: 6 Se by 0.01 Å inwards.", "A learned potential (PET-OMat) gave DFT its first guess, and found no other low minimum by pushing the atoms around this vacancy."]}, "run_times": {"this_property": ["The learned potential PET-OMat, relaxations of a supercell with a vacancy (53 atoms, 1 defect position): 26 s on 16 vCPUs (AMD EPYC).", "r²SCAN+rVV10 relaxation in a fixed cell, 2 runs (16 k-points, 3 steps): 10 s (53 atoms) and 15 s (54 atoms) on 16 vCPUs (AMD EPYC).", "r²SCAN+rVV10 single point, 2 runs (2 atoms): 5 s (432 k-points) and 8 s (15×15×15 k-mesh) on 4 vCPUs (AMD EPYC).", "r²SCAN+rVV10 single point, 2 runs (53 atoms): 13 s (16 k-points) and 45 s (5×5×5 k-mesh) on 16 vCPUs (AMD EPYC).", "Together these used 30 vCPU-minutes.", "Its runs, timed or not, include those on the perfect crystal, but not any shared ones behind its element's energy."]}}